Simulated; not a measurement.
{"formula": "Li2Sc(HPO4)(PO4)", "space_group": "P2_1", "property": "effective masses", "method": {"name": "r²SCAN without spin–orbit coupling or phonons, as the bare bands' conductivity masses, averaged over each edge's carriers at 300 K", "program": "The DFT code and BoltzTraP2 26.3.1"}, "notes": ["A carrier's mass is the harmonic mean over directions.", "The distance to the next band is the least at one k-point, among the states within 0.1 eV of the edge.", "A density-of-states mass gives the effective density of states at 300 K, and can lie under the conductivity mass where a band isn't parabolic.", "Coordinates of k are in the reciprocal axes of the conventional cell.", "The remaining notes are on the crystal's structure and ground state.", "The gap in r²SCAN is typically 20 to 30% too narrow, by our tests."], "caution": "Some of these results are doubtful; see the notes after them.", "structure": {"cell": {"a": 4.855, "b": 8.186, "c": 7.674, "beta": 104.04}, "sites": [["Li", "2a", 0.1281, 0, 0.0918], ["Li", "2a", 0.3549, 0.7334, 0.4133], ["Sc", "2a", 0.2468, 0.3673, 0.2539], ["H", "2a", 0.2802, 0.3485, 0.762], ["P", "2a", 0.1145, 0.0173, 0.4758], ["P", "2a", 0.3894, 0.7108, 0.0182], ["O", "2a", 0.0021, 0.4262, 0.7013], ["O", "2a", 0.1102, 0.5434, 0.4158], ["O", "2a", 0.1531, 0.8245, 0.9187], ["O", "2a", 0.2369, 0.1826, 0.4352], ["O", "2a", 0.2639, 0.5497, 0.0632], ["O", "2a", 0.3555, 0.9113, 0.5887], ["O", "2a", 0.3843, 0.1875, 0.0867], ["O", "2a", 0.4816, 0.2961, 0.7953]], "relaxed_in": "r²SCAN", "starting_structure": "a calculated one from the Materials Project"}, "values": {"electron_mass_mₑ": 14, "electron_masses_by_direction_mₑ": {"at 5° from a": 6.7, "along b": 26, "at 5° from the normal to the ab plane": 44}, "electron_density_of_states_mass_mₑ": 12, "effective_density_of_conduction_states_at_300_K_per_cm3": 1.1e+21, "conduction_bottom_at": "zone-boundary point k = (0.5, 0, −0.5)", "distance_to_the_next_conduction_band_eV": 0.0, "hole_mass_mₑ": 9.0, "hole_masses_by_direction_mₑ": {"at 6° from a": 4.4, "along b": 15, "at 6° from the normal to the ab plane": 23}, "hole_density_of_states_mass_mₑ": 14, "effective_density_of_valence_states_at_300_K_per_cm3": 1.4e+21, "valence_top_at": "zone-boundary point k = (0, 0.5, 0)", "distance_to_the_next_valence_band_eV": 0.0}, "ground_state": {"method": "r²SCAN", "program": "dft", "energy_above_hull_meV_per_atom": 0, "magnetic_order": "none"}, "notes_on_the_results": {"notes": ["Two bands meet at the valence top, to within 5 meV."], "on_the_method": {"known_error": "We have no test on bands as narrow as its electrons' and holes', whose masses depend strongly on the functional, and whose real carriers often hop as small polarons."}}, "run_times": {"this_property": ["r²SCAN single point with band energies, 4 runs (28 atoms, 45 k-points): from 20 s (bands at 63 k-points) to 75 s (bands at 320 k-points) on 16 vCPUs (Intel Xeon), summing to 3.8 min.", "r²SCAN single point with band energies (28 atoms, 45 k-points, bands at 1 k-point): 22 s on 4 vCPUs (Intel Xeon).", "BoltzTraP2, band interpolation and Boltzmann transport (28 atoms, 12 bands, 316 irreducible k-points): 5 s on 4 vCPUs (AMD EPYC).", "Together these used 63 vCPU-minutes."]}}